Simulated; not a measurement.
{"formula": "Na2HoMoO4(PO4)", "space_group": "Ibca", "property": "relaxed structure and formation energy", "method": {"name": "r²SCAN", "program": "our DFT code", "known_error": "On compounds of trivalent lanthanides with 4f in the core in our tests, it missed measured volumes by 1.5% and five formation enthalpies by 0.1 eV per atom on average. Its competing phases and elements may have used any of our builds. Put on one zero, their energies agreed within 0.13 meV per atom in nine of ten, but about one magnetic run in fifty ended in another state."}, "notes": ["A learned potential took the relaxation's first steps, and DFT finished it. No distortion of lower symmetry was looked for, except any that an order of spins or orbitals brings, so the crystal may be unstable against one.", "The hull is built from a list of measured and predicted phases of these elements, in the same method. Most of those were relaxed by a learned potential and then loosely by DFT, which in a few left the potential's cell as it was.", "A label such as O1 counts that element's sites, in the structure's order.", "Our list of phases has no other structure of this formula, so none was compared.", "Ho is calculated as trivalent, with its 4f electrons held in the core, so their moment and levels are left out. Its PAW file is pslibrary's, regenerated with an added f projector that was set by agreement with VASP.", "Holding 4f in the core leaves false steps in formation energy from one lanthanide to the next. In our tests against measurement, and relative to La₂O₃, the sesquioxides in plain r²SCAN are bound too weakly by 0.4 eV for each Pr, 0.25 for Nd and 0.1 for Sm, and too strongly by up to 0.1 for Tb to Er and 0.2 for Tm. Gd's and Lu's, with 4f in the valence, are 0.15 and 0.2 too weak on that scale. The steps are smaller in alloys. The energy above the hull mostly cancels these steps. A frozen 4f shell overstates the lanthanides' contraction. In our r²SCAN tests against measured cells, insulators' volumes were typically 2% too large with Pr or Nd and 1 to 2% too small with Dy to Tm, against 0.5% too large with Y, La or Lu.", "The gap in r²SCAN is usually too narrow, but the 4f levels that are left out, above all Pr's and Tb's, can really lie inside a wide gap, and make the real one narrower still."], "values": {"formation_energy_eV_per_atom": -2.722, "energy_above_hull_meV_per_atom": 21, "band_gap_eV": 4.63, "gap_is_direct": true, "least_direct_gap_eV": 4.63, "density_g_per_cm3": 4.19, "volume_Å3_per_atom": 14.21, "magnetic_order_without_4f_moments": "none", "dimensions_of_bonding": 3, "is_polar": false, "nearest_neighbours_Å": {"P–O": 1.53, "Mo–O": 1.75, "Ho–O": 2.26, "Na–O": 2.27}, "neighbours": {"Na": "6 O at 2.27 to 2.98 Å [1 more O at 3.30 Å]", "Ho": "8 O at 2.26 to 2.41 Å", "Mo": "4 O (2 at 1.75 and 2 at 1.78 Å) [MoO₄ tetrahedron]", "P": "4 O (2 at 1.53 and 2 at 1.54 Å)", "O1": "1 Mo at 1.75 Å and 2 Na at 2.27 and 2.63 Å", "O2": "1 P at 1.54 Å, 2 Ho at 2.26 and 2.41 Å and 1 Na at 2.89 Å", "O3": "1 Mo at 1.78 Å, 1 Ho at 2.27 Å and 1 Na at 2.98 Å", "O4": "1 P at 1.53 Å, 2 Na at 2.35 and 2.43 Å and 1 Ho at 2.40 Å"}, "shortest_distances_of_other_pairs_Å": {"Na–P": 3.22, "Na–Ho": 3.61, "Na–Na": 3.67, "Na–Mo": 3.69, "Ho–Mo": 3.72, "Ho–Ho": 3.82}, "lowest_mixture_of_other_formulas": [{"formula": "Na2MoO4", "space_group": "Fd-3m", "share_of_atoms": 0.538, "formation_energy_eV_per_atom": -2.239, "structure_is_from": "the Materials Project"}, {"formula": "HoPO4", "space_group": "I4_1/amd", "share_of_atoms": 0.462, "formation_energy_eV_per_atom": -3.333, "structure_is_from": "the Materials Project"}], "energy_above_that_mixture_meV_per_atom": 21}, "structure": {"cell": {"a": 6.847, "b": 12.029, "c": 17.937}, "sites": [["Na", "16f", 0.0086, 0.0544, 0.1538], ["Ho", "8d", 0.25, 0.3207, 0], ["Mo", "8e", 0, 0.25, 0.3222], ["P", "8d", 0.25, 0.0679, 0], ["O", "16f", 0.0375, 0.1297, 0.7687], ["O", "16f", 0.0743, 0.1477, 0.0073], ["O", "16f", 0.2108, 0.228, 0.3788], ["O", "16f", 0.2391, 0.0082, 0.5685]], "relaxed_in": "r²SCAN", "before_relaxation": {"source": "a calculated one from the Materials Project", "space_group": "Ibca", "cell": {"a": 6.932, "b": 12.188, "c": 18.183}, "sites": [["Na", "16f", 0.0109, 0.0562, 0.1531], ["Ho", "8d", 0.25, 0.322, 0], ["Mo", "8e", 0, 0.25, 0.3221], ["P", "8d", 0.25, 0.0691, 0], ["O", "16f", 0.0422, 0.1301, 0.7682], ["O", "16f", 0.0751, 0.1486, 0.008], ["O", "16f", 0.2101, 0.2251, 0.3793], ["O", "16f", 0.2372, 0.007, 0.568]]}}, "notes_on_the_results": {"notes": ["Through its 6 O, Na shares a face with 1 Ho, edges with 1 Na and 1 P, and corners with 2 Na (Na–O–Na 100°), 2 Ho, 3 Mo and 1 P. Through its 8 O, Ho shares faces with 2 Na, edges with 2 Ho and 2 P, and corners with 4 Na, 2 Mo and 2 P. Through its 4 O, Mo shares corners with 6 Na and 2 Ho. Through its 4 O, P shares edges with 2 Na and 2 Ho, and corners with 2 Na and 2 Ho.", "The formation energy is relative to bcc Na, hcp Ho (taken without spin, though weak 5d moments would lower that metal by about 20 meV per atom in r²SCAN with 4f frozen), bcc Mo, black P (measured enthalpies usually start from red P or else from white P, which lies higher) and O₂ molecules.", "The relaxed crystal is itself among the listed phases, one from the Materials Project, and the Materials Project or the COD lists a sample in its space group.", "No moments survive from a start with parallel spins.", "The band gap is direct, at the zone-boundary point k = (0, 0, 1). Here k is in the reciprocal axes of the conventional cell."]}, "run_times": {"relaxation_and_ground_state": ["The learned potential PET-OMat, first guess at the structure, which DFT may not use (52 atoms): 10 s on 4 vCPUs (Intel Xeon).", "Our DFT code, r²SCAN single point, 2 runs (52 atoms): 16 s (16 k-points, spin-polarised) and 18 s (72 k-points) on 16 vCPUs (AMD EPYC).", "Our DFT code, r²SCAN relaxation (52 atoms, 16 k-points, 7 steps): 19 s on 16 vCPUs (AMD EPYC).", "Our DFT code, r²SCAN single point with band energies, 2 runs (52 atoms, 16 k-points): 13 s (bands at 10 k-points) and 26 s (bands at 36 k-points) on 16 vCPUs (AMD EPYC).", "Together these used 25 vCPU-minutes."]}}